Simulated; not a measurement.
{"formula": "HgCrF6", "space_group": "P-1", "property": "Bader charges", "method": {"name": "r²SCAN+U (U = 1 eV on Cr), with Bader's analysis of the density", "program": "our DFT code", "known_error": "In our tests on over 100 crystals, our DFT code's and VASP's mean charges of an element differed by 0.01 e in the median, and by about 0.3 e at most, in perchlorates, where our DFT code's match a calculation with all the electrons."}, "notes": ["A Bader charge is not an oxidation state: in a salt it's usually smaller, and in an alloy it also counts how the atoms share the space.", "Our own script averages the atoms' charges, and gives any maximum of the density on a bond between two like atoms of a non-metal or metalloid to those atoms.", "The values leave out spin–orbit coupling.", "The remaining notes are on the crystal's structure and ground state.", "In our tests on five chlorides and bromides, the gap in r²SCAN with a U was up to 1.5 eV too narrow. We have tested no fluoride, whose gap may be several eV too narrow.", "r²SCAN+U can choose the wrong magnetic order, or give one to a crystal that really has none.", "With a U, an order of the d orbitals can distort a crystal far more than it really does."], "structure": {"cell": {"a": 5.074, "b": 5.075, "c": 5.599, "alpha": 92.51, "beta": 115.59, "gamma": 118.21}, "sites": [["Hg", "1a", 0, 0, 0], ["Cr", "1g", 0, 0.5, 0.5], ["F", "2i", 0.1583, 0.2928, 0.7132], ["F", "2i", 0.1578, 0.434, 0.2692], ["F", "2i", 0.4157, 0.8649, 0.7191]], "relaxed_in": "r²SCAN+U (U = 1 eV on Cr)", "starting_structure": "a measured one from the Crystallography Open Database"}, "values": {"mean_charges_e": {"Hg": 1.44, "Cr": 2.34, "F": -0.63}, "mean_basin_volumes_Å3": {"Hg": 18.2, "Cr": 6.4, "F": 14.1}}, "ground_state": {"method": "r²SCAN+U", "program": "our DFT code", "energy_above_hull_meV_per_atom": 0, "magnetic_order": "ferromagnetic"}, "notes_on_the_results": {"notes": ["The remaining notes are on the crystal's structure and ground state.", "The crystal's relaxation began in space group R-3 with 8 atoms in the primitive cell, and didn't keep that symmetry."]}, "run_times": {"this_property": ["Our DFT code, r²SCAN+U single point with Bader charges (8 atoms, 384 k-points, spin-polarised): 35 s on 16 vCPUs (Intel Xeon)."]}}